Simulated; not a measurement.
{"formula": "Ca2GeO4", "space_group": "Fddd", "property": "electric field gradients and quadrupole couplings", "method": {"name": "r²SCAN", "program": "dft", "known_error": "In our tests on 74 crystals, 83 quadrupole couplings of various elements lay typically 10% from the measured ones, and within 25% four times in five, though small ones can be far off."}, "notes": ["The gradients are for atoms at rest. Vzz is the tensor's principal value of largest size. A coupling is the size of eQVzz/h, for the isotope's tabulated quadrupole moment Q (Stone, IAEA, INDC(NDS)-0833, 2021).", "The remaining notes are on the crystal's structure and ground state.", "The gap in r²SCAN is typically 20 to 30% too narrow, by our tests."], "values": {"sites": {"Ca": {"Vzz_1e21_V_per_m2": -4.82, "asymmetry": 0.46, "isotope": "43Ca", "quadrupole_coupling_size_MHz": 4.76, "highest_NQR_line_MHz": 0.997}, "Ge": {"Vzz_1e21_V_per_m2": 5.72, "asymmetry": 0.68, "isotope": "73Ge", "quadrupole_coupling_size_MHz": 27.1, "highest_NQR_line_MHz": 4.34}, "O": {"Vzz_1e21_V_per_m2": 7.97, "asymmetry": 0.29, "Vzz_axis": "towards a neighbouring Ge", "isotope": "17O", "quadrupole_coupling_size_MHz": 4.94, "highest_NQR_line_MHz": 1.46}}}, "structure": {"origin_choice": 2, "cell": {"a": 6.308, "b": 10.105, "c": 12.242}, "sites": [["Ca", "16f", 0.125, 0.4371, 0.125], ["Ge", "8a", 0.125, 0.125, 0.125], ["O", "32h", 0.0371, 0.2629, 0.447]], "relaxed_in": "r²SCAN", "starting_structure": "a calculated one from the Alexandria database"}, "ground_state": {"method": "r²SCAN", "program": "dft", "energy_above_hull_meV_per_atom": 26, "magnetic_order": "none"}, "notes_on_the_results": {"notes": ["By Löwdin's projections, O's p orbital along the axis of Vzz holds 1.56 electrons, and the two across it 1.76 each on average. These counts move charge from anions to cations, so they compare only between sites with like neighbours, and to about 0.03 electron. In our tests such counts followed large changes of a gradient, but not always those of about 10%.", "The remaining notes are on the crystal's structure and ground state.", "The crystal lies 26 meV per atom above another structure of this formula, a measured one (COD 2104154) in space group Pnma."]}, "run_times": {"this_property": ["r²SCAN single point with electric field gradients (14 atoms, 180 k-points): 13 s on 4 vCPUs (AMD EPYC).", "r²SCAN single point (14 atoms, 180 k-points): 16 s on 4 vCPUs (Intel Xeon).", "Together these used 1.9 vCPU-minutes."]}}